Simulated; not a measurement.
{"formula": "C6H18Cl2O6P2Pd", "space_group": "Cc", "property": "effective masses", "method": {"name": "r²SCAN+rVV10 without spin–orbit coupling or phonons, as the bare bands' conductivity masses, averaged over each edge's carriers at 300 K", "program": "The DFT code and BoltzTraP2 26.3.1"}, "notes": ["A carrier's mass is the harmonic mean over directions.", "The distance to the next band is the least at one k-point, among the states within 0.1 eV of the edge.", "A density-of-states mass gives the effective density of states at 300 K, and can lie under the conductivity mass where a band isn't parabolic.", "Values are capped at 50 mₑ. A heavier mass is only rough, and the interpolation's noise can make it far too light.", "Coordinates of k are in the reciprocal axes of the conventional cell.", "The remaining notes are on the crystal's structure and ground state.", "In a crystal of molecules, the gap in r²SCAN+rVV10 was typically 35 to 45% narrower than by G₀W₀ in our tests."], "structure": {"cell": {"a": 6.647, "b": 16.565, "c": 13.106, "beta": 98.63}, "sites": [["Pd", "4a", 0.0029, 0.1072, 0.0045], ["H", "4a", 0.0401, 0.2643, 0.8569], ["H", "4a", 0.053, 0.2398, 0.7252], ["H", "4a", -0.0069, 0.3219, 0.528], ["H", "4a", 0.1384, 0.233, 0.567], ["H", "4a", 0.1698, 0.4859, 0.112], ["H", "4a", 0.1722, 0.3962, 0.7643], ["H", "4a", 0.2032, 0.3789, 0.1116], ["H", "4a", 0.2965, 0.0712, 0.3477], ["H", "4a", 0.2846, 0.1361, 0.8422], ["H", "4a", 0.3319, 0.064, 0.7467], ["H", "4a", 0.3522, 0.1977, 0.2551], ["H", "4a", 0.3958, 0.0149, 0.461], ["H", "4a", 0.4136, 0.3516, 0.8153], ["H", "4a", 0.4151, 0.1224, 0.4613], ["H", "4a", 0.3854, 0.4039, 0.6959], ["H", "4a", 0.4198, 0.4429, 0.1384], ["H", "4a", 0.4007, 0.2745, 0.9834], ["H", "4a", 0.4196, 0.1654, 0.7392], ["C", "4a", 0.0366, 0.2618, 0.5049], ["C", "4a", 0.2677, 0.4366, 0.0944], ["C", "4a", 0.323, 0.0709, 0.4321], ["C", "4a", 0.3372, 0.4018, 0.7715], ["C", "4a", 0.3907, 0.1166, 0.791], ["C", "4a", 0.4517, 0.2481, 0.2813], ["P", "4a", 0.2524, 0.3453, 0.3889], ["P", "4a", 0.4543, 0.4825, 0.9423], ["O", "4a", 0.0791, 0.4088, 0.3541], ["O", "4a", 0.1322, 0.0807, 0.471], ["O", "4a", 0.14, 0.2653, 0.4152], ["O", "4a", 0.2754, 0.4365, 0.9842], ["O", "4a", 0.3287, 0.3198, 0.2851], ["O", "4a", 0.3965, 0.4783, 0.8213], ["Cl", "4a", 0.0445, 0.2381, 0.0765], ["Cl", "4a", 0.2806, 0.0623, 0.127]], "relaxed_in": "r²SCAN+rVV10", "starting_structure": "a measured one from the Crystallography Open Database"}, "values": {"electron_mass_mₑ": 13, "electron_masses_by_direction_mₑ": {"at 12° from [101]": 7.5, "along b": 18, "at 25° from [10−1]": 25}, "electron_density_of_states_mass_mₑ": 11, "effective_density_of_conduction_states_at_300_K_per_cm3": 9e+20, "conduction_bottom_at": "zone-boundary point k = (0.5, 0.5, −0.5)", "distance_to_the_next_conduction_band_eV": 0.0, "hole_mass_mₑ": "over 50", "hole_masses_by_direction_mₑ": {"at 12° from [101]": 38, "at 24° from [10−1]": "over 50", "along b": "over 50"}, "hole_density_of_states_mass_mₑ": 24, "effective_density_of_valence_states_at_300_K_per_cm3": 2.9e+21, "valence_top_at": "Γ", "distance_to_the_next_valence_band_eV": 0.0}, "ground_state": {"method": "r²SCAN+rVV10", "program": "dft", "energy_above_hull_meV_per_atom": 162, "magnetic_order": "none"}, "notes_on_the_results": {"notes": ["Holes, whose edge lies at Γ: 38.5 mₑ at 12° from [101], 68 at 24° from [10−1] and 72 along b, with a harmonic mean of 55. Their density-of-states mass, with all bands and valleys, is 23.7 mₑ. At the edge's own wavevector, the next band lies 0.02 eV lower. Among the states within 0.1 eV of the edge, that vertical distance falls to zero.", "The remaining notes are on the crystal's structure and ground state.", "Its volume ends 6% smaller than in the measured structure from which it began. The calculation leaves out thermal and zero-point expansion."], "on_the_method": {"known_error": "We have no test on crystals of molecules or on bands as narrow as its electrons' and holes', whose masses depend strongly on the functional, and whose real carriers often hop as small polarons."}}, "run_times": {"this_property": ["r²SCAN+rVV10 single point with band energies, 5 runs (70 atoms, 16 k-points): from 23 s (bands at 1 k-point) to 2.5 min (bands at 320 k-points) on 16 vCPUs, summing to 7.6 min.", "BoltzTraP2, band interpolation and Boltzmann transport (70 atoms, 12 bands, 178 irreducible k-points): 3 s on 4 vCPUs (Intel Xeon).", "Together these used 2.0 vCPU-hours."]}}